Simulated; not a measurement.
{"formula": "Ba2PdPtBi4", "space_group": "Amm2", "property": "optical response and colour of a metal", "method": {"name": "r²SCAN+rVV10", "program": "dft", "known_error": "In our tests on 21 metals, its reflectance near 633 nm missed the measured one by 4 percentage points in the median, but by 19 to 28 in copper, TiN and AuAl₂, and in an earlier test by 38 in VN."}, "notes": ["The spectrum is that of independent particles, without local fields or spin–orbit coupling. The free electrons' damping isn't calculated, but taken as 0.1 eV. The transitions between bands are smeared by 0.1 eV, and their lifetimes, which would smooth peaks and dips, are left out.", "A reflectance is a flat surface's at normal incidence, and the colour is that of its mirror reflection in daylight. They and ε are means over polarisations. The film is free-standing and has that mean ε, and the sunlight is AM1.5G. The sphere is far smaller than the wavelength, and a value for a range is a mean over photon energy.", "The lowest plasmon is taken as the first energy at which ε₁ rises through zero with an ε₂ under 2, or under 5 if that zero is sharp. The strongest peak of energy loss can lie far higher. Over 8 eV ε₁ often grazes zero, so the plasmon can be many eV wide, and another zero could have counted. Its energy hasn't been tested against measurement."], "values": {"unscreened_plasma_energy_of_free_electrons_eV": 3.46, "least_unscreened_plasma_energy_over_polarisations_eV": 2.15, "polarisation_of_plasmon_and_onset": "along a", "lowest_plasmon_eV": 10.59, "interband_onset_eV": null, "reflectance_percent": {"450 nm": 41, "550 nm": 44, "633 nm": 50, "650 nm": 50}, "permittivity_at_633_nm": {"ε1": -0.97, "ε2": 13}, "interband_ε2": {"0.5 eV": 50, "0.75 eV": 37, "1 eV": 23, "1.25 eV": 19, "1.5 eV": 17, "2 eV": 12, "3 eV": 10, "5 eV": 7.7}, "plasmonic_quality_−ε1/ε2_at_633_nm": 0.07, "colour_CIELAB": {"L*": 73, "a*": 2, "b*": 4, "C*": 4}, "sunlight_absorbed_by_an_opaque_piece_percent": 46, "daylight_through_a_10_nm_film_percent": 35, "width_of_hyperbolic_range_eV": 0.0, "absorption_of_a_small_sphere_in_water_um2_per_um3": {"400 to 700 nm": 20, "700 to 1350 nm": 7.4}, "mean_interband_ε2_from_800_to_2500_nm": 27}, "structure": {"cell": {"a": 5.131, "b": 4.996, "c": 19.051}, "sites": [["Ba", "2a", 0, 0, 0], ["Ba", "2b", 0.5, 0, 0.2148], ["Pd", "2a", 0, 0, 0.7951], ["Pt", "2b", 0.5, 0, 0.4198], ["Bi", "2a", 0, 0, 0.3593], ["Bi", "2a", 0, 0, 0.6525], ["Bi", "2b", 0.5, 0, 0.5629], ["Bi", "2b", 0.5, 0, 0.8556]], "relaxed_in": "r²SCAN+rVV10", "starting_structure": "a calculated one from the Open Quantum Materials Database"}, "ground_state": {"method": "r²SCAN+rVV10", "program": "dft", "energy_above_hull_meV_per_atom": 2, "magnetic_order": "none"}, "notes_on_the_results": {"notes": ["The free electrons' plasma energy is 3.46 eV (4.2 along a, 3.7 along b and 2.1 along c). The plasmon is given for light polarised along a, where the crystal conducts best. That polarisation's ε₁ first rises through zero at 4.23 eV, but with an ε₂ of 7.4 that is too damped to count as a plasmon. The lowest zero that is sharp, or has little loss, is the plasmon at 10.59 eV.", "For light polarised along a, the ε₂ of the transitions between bands is already over 1 at 0.3 eV, the lowest energy that is looked at, so no onset is given. A clear window, in which it stays under 1 just above the plasmon, is looked for only where the plasmon lies under 5 eV.", "At 633 nm, by axis, ε is −7.4 + 12i along a, 0.24 + 8.7i along b and 4.3 + 18i along c. Depending on the polarisation, it reflects 61% along a, 39% along b and 49% along c, a contrast of 22 points.", "The absorption of a small sphere of it in water has no strong, clear peak between 0.5 and 5 eV, but rises to 62 μm² per μm³ by 5 eV. The sphere's plasmon needs ε₁ near −3.5 and a small ε₂.", "From 0.41 eV to 4.80 eV, ε₁ is negative for one polarisation and positive for another. But to count as hyperbolic it has to be larger in size than ε₂ in both, and no such range is 0.05 eV wide. Within that stretch it comes nearest at 1.11 eV, where ε is −22 + 29i along a, −13 + 16i along b and 15 + 19i along c."]}, "run_times": {"this_property": ["r²SCAN+rVV10 single point with independent-particle optics (8 atoms, 280 k-points, 140-point k-mesh for the optics, 145 bands, k·p interpolation between the k-points): 2.7 min on 4 vCPUs (AMD EPYC)."]}}